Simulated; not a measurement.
{"formula": "C23H18Ag2N12", "space_group": "P1", "property": "Bader charges", "method": {"name": "r²SCAN+rVV10, with Bader's analysis of the density", "program": "our DFT code", "known_error": "In our tests on over 100 crystals, our DFT code's and VASP's mean charges of an element differed by 0.01 e in the median, and by about 0.3 e at most, in perchlorates, where our DFT code's match a calculation with all the electrons."}, "notes": ["Sites are numbered by element in the order of the structure's list, and are given only where an element's atoms differ by 0.05 e or more.", "A Bader charge is not an oxidation state: in a salt it's usually smaller, and in an alloy it also counts how the atoms share the space.", "Our own script averages the atoms' charges, and gives any maximum of the density on a bond between two like atoms of a non-metal or metalloid to those atoms.", "The remaining notes are on the crystal's structure and ground state.", "The gap in r²SCAN+rVV10 is typically 20 to 30% too narrow, by our tests."], "structure": {"cell": {"a": 7.672, "b": 8.268, "c": 10.307, "alpha": 105.32, "beta": 94.55, "gamma": 90.81}, "sites": [["Ag", "1a", 0.0104, -0.0051, -0.0057], ["Ag", "1a", 0.1789, 0.1987, 0.6596], ["C", "1a", 0.2102, 0.3764, 0.0049], ["C", "1a", 0.224, 0.6589, 0.9821], ["C", "1a", 0.2536, 0.3431, 0.3728], ["C", "1a", 0.3073, 0.5232, 0.0126], ["C", "1a", 0.3173, 0.1695, 0.3514], ["C", "1a", 0.3744, 0.9424, 0.4343], ["C", "1a", 0.3883, 0.0843, 0.2322], ["C", "1a", 0.4497, 0.8632, 0.3172], ["C", "1a", 0.4396, 0.0065, 0.8302], ["C", "1a", 0.4879, 0.5321, 0.05], ["C", "1a", 0.5725, 0.3812, 0.7325], ["C", "1a", 0.5798, 0.2297, 0.784], ["C", "1a", 0.5956, 0.9604, 0.885], ["C", "1a", 0.7025, 0.6698, 0.5986], ["C", "1a", 0.7373, 0.1785, 0.8356], ["C", "1a", 0.7451, 0.345, 0.3278], ["C", "1a", 0.8027, 0.1269, 0.4181], ["C", "1a", 0.8232, 0.2629, 0.213], ["C", "1a", 0.8764, 0.0388, 0.3011], ["C", "1a", 0.8819, 0.6744, 0.6396], ["C", "1a", 0.939, 0.8653, 0.283], ["C", "1a", 0.9641, 0.5366, 0.6673], ["C", "1a", 0.9793, 0.8215, 0.6495], ["N", "1a", 0.0348, 0.4232, 0.6914], ["N", "1a", 0.0556, 0.9459, 0.6551], ["N", "1a", 0.1315, 0.2534, 1], ["N", "1a", 0.1529, 0.7709, 0.9559], ["N", "1a", 0.309, 0.0948, 0.4515], ["N", "1a", 0.4318, 0.1401, 0.7801], ["N", "1a", 0.4555, 0.9334, 0.2148], ["N", "1a", 0.5545, 0.67, 0.5643], ["N", "1a", 0.6375, 0.5377, 0.0805], ["N", "1a", 0.7362, 0.2773, 0.4312], ["N", "1a", 0.7453, 0.0457, 0.8855], ["N", "1a", 0.8878, 0.1108, 0.1999], ["H", "1a", -0.039, 0.8349, 0.3795], ["H", "1a", 0.2298, 0.3759, 0.2774], ["H", "1a", 0.1335, 0.3556, 0.4242], ["H", "1a", 0.3664, 0.8821, 0.5151], ["H", "1a", 0.3185, 0.9358, 0.8262], ["H", "1a", 0.351, 0.4331, 0.4377], ["H", "1a", 0.391, 0.142, 0.1491], ["H", "1a", 0.441, 0.4303, 0.7356], ["H", "1a", 0.5057, 0.741, 0.3058], ["H", "1a", 0.6011, 0.8549, 0.929], ["H", "1a", 0.6655, 0.4783, 0.7927], ["H", "1a", 0.6062, 0.3515, 0.6277], ["H", "1a", 0.6894, 0.467, 0.3367], ["H", "1a", 0.7971, 0.0722, 0.5028], ["H", "1a", 0.8418, 0.775, 0.2182], ["H", "1a", 0.8591, 0.2478, 0.8372], ["H", "1a", 0.8342, 0.3203, 0.1308], ["H", "1a", 1.0601, 0.851, 0.2327]], "relaxed_in": "r²SCAN+rVV10", "starting_structure": "a measured one from the Crystallography Open Database"}, "values": {"mean_charges_e": {"Ag": 0.7, "C": 0.56, "N": -1.31, "H": 0.08}, "charges_of_unlike_sites_e": {"C1": 0.94, "C2": 0.96, "C3": -0.03, "C4": 0.34, "C5": 0.56, "C6": 0.53, "C7": 0.57, "C8": 0.55, "C9": 0.55, "C10": 0.94, "C11": -0.04, "C12": 0.56, "C13": 0.55, "C14": 0.94, "C15": 0.56, "C16": 0.55, "C17": 0.57, "C18": 0.54, "C19": 0.56, "C20": 0.34, "C21": -0.03, "C22": 0.96, "C23": 0.94, "N1": -1.35, "N2": -1.35, "N3": -1.35, "N4": -1.35, "N5": -1.29, "N6": -1.29, "N7": -1.26, "N8": -1.3, "N9": -1.3, "N10": -1.27, "N11": -1.29, "N12": -1.29, "H1": 0.04, "H2": 0.03, "H3": 0.04, "H4": 0.12, "H5": 0.11, "H6": 0.09, "H7": 0.07, "H8": 0.04, "H9": 0.09, "H10": 0.1, "H11": 0.04, "H12": 0.11, "H13": 0.09, "H14": 0.07, "H15": 0.09, "H16": 0.11, "H17": 0.12, "H18": 0.04}, "mean_basin_volumes_Å3": {"Ag": 20.7, "C": 9.8, "N": 17.3, "H": 6.5}}, "ground_state": {"method": "r²SCAN+rVV10", "program": "our DFT code", "energy_above_hull_meV_per_atom": 310, "magnetic_order": "none"}, "notes_on_the_results": {"notes": ["The basins leave out 6% of the cell, where the density is under 0.001 electrons per bohr³."]}, "run_times": {"this_property": ["Our DFT code, r²SCAN+rVV10 single point with Bader charges (55 atoms, 72 k-points): 62 s on 16 vCPUs (AMD EPYC)."]}}